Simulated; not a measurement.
{"film": "amorphous Sc₂O₃", "guest": "Rb", "method": "Plane-wave PAW DFT in our DFT code, at Γ, in fixed periodic cells with one added atom of the guest. Many starts were proposed by a learned potential, and r²SCAN found every structure here, with a cutoff of 330 eV, coarse grids and a held total spin. Energies are single points at those structures, with a free spin and the program's search for lower electronic states, in r²SCAN, r²SCAN+rVV10 and PBEsol at 570 eV, and in HSE06 and DD-PBE0 at 510 eV. (The cutoffs are smooth, and the program's warnings quote their upper ends, 10% higher.) Another method may prefer another site, spin or path than r²SCAN's. DD-PBE0 is PBE0 with 1/ε∞ of exact exchange, here 0.23. A full shell with a wide gap was tested for a magnetic state only in r²SCAN. There is no spin–orbit coupling, and no thermal or zero-point term. A cell's highest filled and lowest empty Kohn–Sham levels are given where they lie at the guest, shifted for its images, which can put them outside the gap.", "cells": "The film is modelled by 6 periodic cells, with no surface, which were chosen from 11 for a low energy and a wide gap. First the learned potential PET-MAD-S 1.6 quenched them from the melt at a median rate of about 300 K/ps, with springs to keep hot anions from pairing. r²SCAN, in an earlier build of our DFT code, then aged each by keeping whichever of over 100 local disturbances lowered it, and r²SCAN+rVV10 relaxed it to zero stress. This record uses 2 of them.", "check_against_measurements": "We found no measured energy of solution or charge level to check these against. Ten ions' bonds in silica, two silicate glasses and As₂Se₃ were a mean of 3.7% from those in X-ray absorption, and mostly too long, which missed our mark of 3%. The measured ions have compensating charges nearby, which these lack, and six are in a glass of another composition.", "known_errors": "Cells scatter by a median 0.14 eV, and in 10 trials another seed's first search moved the stablest energy by a mean of 0.15 eV (each about 6% of a typical one), and at worst by 0.65 eV. In cells four times as large, 9 energies at charge +1 moved by a mean of 0.02 eV (about 1%), 16 at +2 by 0.10 eV (2%), and 10 at higher charges by 0.25 eV (5%), and at worst by 0.53 eV. About a tenth of charged sites have a potential that is centred away from the guest, and can be further off. VASP's r²SCAN, at the same structures, differed from 21 energies of solution by a mean of 0.04 eV (1.5%). A search twice as hard found a site over 0.1 eV lower for 16 of 81 charges, and ended that much higher for 3. Real films have rarer and deeper sites, and other defects, than a few small cells do, and their density may differ.", "film_alone": {"atoms_in_a_cell": {"O": 63, "Sc": 42}, "density_g_per_cm3": 3.88, "r²SCAN_permittivity_at_Γ_as_a_median_of_three_cells": {"static": 20.17, "optical": 4.29}, "gap_at_Γ_eV": {"r²SCAN": 4.35, "r²SCAN+rVV10": 4.34, "PBEsol": 3.83, "HSE06": 5.58, "DD-PBE0": 6.14}}, "definitions": "An energy of solution is that of moving one atom from its own crystal (bcc Rb, relaxed in each semilocal method on a dense mesh), or from the vacuum, to the lowest site found in a cell. Any electrons go to or from the middle of that method's gap. A real contact sets another Fermi level, and each eV higher adds the charge × 1 eV, so a negative energy needn't mean that the metal dissolves. A charge is the whole cell's, and needn't be the guest's oxidation state. Its images are corrected by Kumagai and Oba's scheme. Charges from 0 to +1 were tried. A learned potential relaxed over 100 starts in a cell, in its voids and its bonds, and at each charge r²SCAN relaxed the lowest few and some others. The guest replaces no atom, so a slow reaction with the film could end lower. A charge has values only if r²SCAN leaves no loose electron, hole or spin in the film in at least half of the cells, though the film's own bonds may take up or give a pair of electrons. A level under 0 or over the gap lies in a band. Two of the film's atoms count as bonded up to 0.33 Å over their covalent radii's sum, unless both are Si, Ge, B or P and they share two or more N, O or C neighbours. A bond is listed as broken or made only if their distance also changes by over 0.5 Å, and a metal's contacts with metals, Si or Ge aren't listed.", "references'_moments_μB": {"the_free_atom": 1.0}, "methods_agree_on": {"the_sign_from_its_crystal": true, "the_sign_from_the_free_atom": true}, "doubts": ["Some of these results are doubtful; see the notes after them."], "notes_on_the_results": {"doubts": ["At charge +1 in cell 1, the film ends 0.97 eV lower in r²SCAN once the guest is taken out again, and that gain isn't counted.", "At charge +1, the cells' sites rank quite differently in HSE06 than in r²SCAN, so the mean there is probably too high, and its levels unsure."]}, "run_times": ["the guest's starting places, by geometry alone, 2 runs: 6 to 9 s each on 4 vCPUs (AMD EPYC 9755).", "relaxations with a learned potential, and not DFT, 8 runs (106 atoms): 3 to 17 s each on one shared H100.", "relaxations at each charge, in r²SCAN at the searches' cutoff, in our DFT code, 2 runs (106 atoms): 33 to 51 s each on one H100.", "single points in r²SCAN, then r²SCAN+rVV10, then PBEsol, with the search for lower states, in our DFT code, 4 runs (105 to 106 atoms): 90 to 149 s each on 8 vCPUs (AMD EPYC, AMD EPYC 9755).", "single points in HSE06, then DD-PBE0, with the search for lower states, in our DFT code, 2 runs (105 atoms): 17 to 23 s each on one H200.", "relaxations at each charge, in r²SCAN at the searches' cutoff, in our DFT code, 2 runs: 2 s each on 4 vCPUs (AMD EPYC 9755).", "relaxations of the film with the guest taken out, in r²SCAN at the searches' cutoff, in our DFT code, 2 runs (105 atoms): 51 to 94 s each on 4 vCPUs (AMD EPYC 9755).", "single points in r²SCAN, with the search for lower states, in our DFT code, 2 runs (105 atoms): 86 to 97 s each on 8 vCPUs (AMD EPYC 9755).", "single points in HSE06, then DD-PBE0, with the search for lower states, in our DFT code, 2 runs (106 atoms): 15 to 17 s each on one H100.", "the free atom in r²SCAN, in our DFT code (1 atoms): 24 s on 8 vCPUs (AMD EPYC).", "the free atom in r²SCAN+rVV10, in our DFT code (1 atoms): 31 s on 8 vCPUs (AMD EPYC).", "the free atom in PBEsol, in our DFT code (1 atoms): 10 s on 8 vCPUs (AMD EPYC).", "the free atom in HSE06, in our DFT code (1 atoms): 27 s on 8 vCPUs (AMD EPYC).", "the free atom in DD-PBE0, in our DFT code (1 atoms): 44 s on 8 vCPUs (AMD EPYC 9755).", "the guest's own crystal, relaxed in r²SCAN, in our DFT code (1 atoms): 12 s on 8 vCPUs (AMD EPYC).", "the guest's own crystal, relaxed in r²SCAN+rVV10, in our DFT code (1 atoms): 15 s on 8 vCPUs (AMD EPYC).", "the guest's own crystal, relaxed in PBEsol, in our DFT code (1 atoms): 9 s on 8 vCPUs (AMD EPYC)."]}